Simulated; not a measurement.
{"formula": "C32H24Cl2Cu2N4O6", "space_group": "P-1", "property": "refractive index and optical absorption", "method": {"name": "r²SCAN+rVV10 by independent particles, moved to HSE06's gap, without excitons, local fields, phonons or spin–orbit coupling", "program": "dft", "known_error": "We have no test on magnets, and in our tests on 54 other crystals with direct gaps over 1.2 eV, it missed the refractive index measured below the gap by 3% on average."}, "notes": ["The onsets share the error of HSE06's gap. In our tests on nine magnetic oxides of copper, HSE06's gap was always wider than the measured one, by 1.4 eV on average.", "Coordinates of k are in the reciprocal axes of the conventional cell.", "The remaining notes are on the crystal's structure and ground state.", "r²SCAN binds monovalent Cu in oxides too weakly against divalent Cu and the metal, by about 0.1 eV for each Cu atom in our test against measurement. So it makes Cu₂O unstable against CuO and Cu, though the real one is stable. r²SCAN binds monovalent Cu in halides too weakly against divalent Cu and the metal, by 0.3 to 0.5 eV for each Cu atom in our tests against measurement. So it makes the real CuCl, CuBr and CuI unstable, and halides with less Cu too stable.", "Without a U, the gap in r²SCAN+rVV10 of a compound with moments on an open d shell can be several times too narrow.", "r²SCAN+rVV10 can choose the wrong magnetic order, or give one to a crystal that really has none."], "caution": "Some of these results are doubtful; see the notes after them.", "values": {"refractive_index_at_long_wavelengths": 1.81, "electronic_permittivity": 3.27, "refractive_index_at_589_nm": 1.85, "refractive_index_at_589_nm_by_polarisation": {"at 54° from b": 1.53, "at 46° from a": 1.94, "at 36° from c": 2.06}, "birefringence_at_long_wavelengths": 0.482, "birefringence_at_589_nm": 0.533, "abbe_number": 24, "onset_of_direct_absorption_at_1_per_μm_eV": 3.68, "onset_above_band_gap_eV": 0.12, "onset_of_direct_absorption_at_10_per_μm_eV": 5.06, "direct_absorption_at_589_nm_per_μm": 0, "efficiency_of_an_ideal_solar_cell_0.5_μm_thick_by_direct_absorption_percent": 0.3}, "structure": {"cell": {"a": 8.587, "b": 9.646, "c": 10.27, "alpha": 61.73, "beta": 69.23, "gamma": 77.85}, "sites": [["N", "2i", 0.1833, 0.2234, 0.2069], ["N", "2i", 0.2919, 0.3581, 0.3278], ["H", "2i", -0.0121, 0.1492, 0.1908], ["H", "2i", 0.0122, 0.3124, 0.6389], ["H", "2i", 0.1273, 0.772, 0.367], ["H", "2i", 0.1607, 0.0911, 0.9665], ["H", "2i", 0.1857, 0.6508, 1.0057], ["H", "2i", 0.2019, 0.0089, 0.6446], ["H", "2i", 0.2435, 0.469, 0.4685], ["H", "2i", 0.2501, 0.5271, 0.818], ["H", "2i", 0.2875, 0.7786, 0.1156], ["H", "2i", 0.4048, 0.1367, 0.6689], ["H", "2i", 0.468, 0.1335, 0.8647], ["H", "2i", 0.4656, 0.4482, 0.6266], ["Cu", "2i", 0.0667, 0.2831, 0.3822], ["C", "2i", 0.1205, 0.1665, 0.1424], ["C", "2i", 0.2193, 0.1325, 0.0183], ["C", "2i", 0.2633, 0.8478, 0.4738], ["C", "2i", 0.3149, 0.6821, 0.9597], ["C", "2i", 0.3329, 0.003, 0.5833], ["C", "2i", 0.3383, 0.4391, 0.381], ["C", "2i", 0.348, 0.2486, 0.1518], ["C", "2i", 0.3711, 0.7522, 0.0216], ["C", "2i", 0.3782, 0.559, 0.7793], ["C", "2i", 0.3877, 0.1554, 0.9625], ["C", "2i", 0.3856, 0.9272, 0.4868], ["C", "2i", 0.4062, 0.3217, 0.2167], ["C", "2i", 0.4255, 0.6407, 0.8405], ["C", "2i", 0.4463, 0.0751, 0.5965], ["C", "2i", 0.4575, 0.2139, 0.0306], ["C", "2i", 0.4973, 0.5171, 0.6708], ["O", "2i", 0.0045, 0.7633, 0.3937], ["O", "2i", 0.1225, 0.8268, 0.5783], ["O", "2i", 0.3039, 0.8084, 0.3658], ["Cl", "2i", 0.0557, 0.4447, 0.7298]], "relaxed_in": "r²SCAN+rVV10", "starting_structure": "a measured one from the Crystallography Open Database"}, "ground_state": {"method": "r²SCAN+rVV10", "program": "dft", "energy_above_hull_meV_per_atom": 198, "magnetic_order": "ferromagnetic", "kind_of_order_is_decided_in_this_method": false}, "notes_on_the_results": {"notes": ["Every transition is moved up by 1.95 eV, which makes the least direct gap 3.62 eV, as in HSE06. The band gap in HSE06 is 3.56 eV, and without a phonon or the flip of a spin nothing is absorbed between the two.", "The transition across r²SCAN+rVV10's least direct gap, at the zone-boundary point k = (0.5, 0, 0), is forbidden or nearly so: its Kane energy 2|p|²/m is under 0.01 eV. The first transition at that point whose mean Kane energy is 1 eV or more lies 1.74 eV higher.", "Some polarisation reaches 1 per μm at 3.65 eV, but from 3.80 to 4.22 eV none does, and only at 4.43 eV do they all. The first polarisation lies at 44° from c and the last at 46° from b, 42° apart. In between, the strongest absorption falls back to 0.00 per μm, at 3.95 eV.", "Up to 11 eV, the mean ε₂, smoothed by 0.1 eV, has 5 peaks, of which the lowest in energy and the most prominent are 6.0 at 5.6 eV, 2.9 at 6.7 eV, 2.5 at 7.2 eV and 1.5 at 8.9 eV.", "The shift exceeds the gap that it corrects, so the strength of the absorption near the edge is uncertain. Where that absorption is strong, the index is uncertain too, even at long wavelengths. In a magnet one shift for all transitions is crude, and those within an ion's own shell, which colour many such crystals, are missing. Local fields, which are strong in a molecule or a molecular ion, would lower the index most along its bonds, and can halve the birefringence, though they hardly changed a carbonate's.", "A weaker band lies below the main absorption, and the onset at 1 per μm may be either's.", "The remaining notes are on the crystal's structure and ground state.", "Its volume ends 5% smaller than in the measured structure from which it began. The calculation leaves out thermal and zero-point expansion.", "The magnetic order is undecided, since the lowest states are too close to rank with confidence.", "The gap depends on the order: in r²SCAN+rVV10 and on the same k-points, another state, with opposed spins and no net moment, has a gap that is 0.05 eV wider."]}, "run_times": {"this_property": ["HSE06 single point with band energies (70 atoms, 12 k-points, bands at 6 k-points, spin-polarised): 1.9 min on 32 vCPUs (Intel Xeon).", "r²SCAN+rVV10 single point with independent-particle optics (70 atoms, 60 k-points, 300 bands, k·p interpolation between the k-points, spin-polarised): 10 min on 16 vCPUs (Intel Xeon).", "r²SCAN+rVV10 single point with independent-particle optics (70 atoms, 60 k-points, 1 k-point for the optics, 91 empty bands, spin-polarised): 4.7 min on 16 vCPUs (Intel Xeon).", "Together these used 5.0 vCPU-hours."]}}